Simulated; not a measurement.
{"title": "A matched pair for the selective deposition of HfO₂: HfCpCl₃, with AcOH as the inhibitor, on Cu(111) and on HfO₂", "precursor": "HfCpCl₃ [trichloro(cyclopentadienyl)hafnium]", "inhibitor": "AcOH [acetic acid]", "co-reactant": "H₂O [water]", "series": ["Selective deposition: each precursor, after AcOH [acetic acid], on two surfaces. The first is bare Cu(111), and the second is amorphous HfO₂ with 6.7 OH per nm²", "Selective deposition: HfCpCl₃ [trichloro(cyclopentadienyl)hafnium], after each inhibitor, on two surfaces. The first is bare Cu(111), and the second is amorphous HfO₂ with 6.7 OH per nm²"], "method": "Plane-wave PAW DFT, on periodic slabs. Learned potentials quenched any glass and proposed the poses and paths, and r²SCAN+rVV10 refined the lowest, so it gives the structures, bond lengths and charges. The other functionals' energies are single points on those structures, with hybrids only where the slab has a gap. A lower pose or path may exist, and only a few sorts of first reaction were searched. On a layer those were up to three sorts at what is left of the surface, and one attack on the inhibitor.", "known_errors": "Such calculations failed our test of whether they predict a measured selectivity. A kinetic rule, which we fixed beforehand, turned their energies into a call of growth on one surface, on the other, or with no selectivity. It was right for 22 of 50 published cases (44%), where always saying “no selectivity” is right for 25. Of the 25 selective cases it got 6 and had 3 backwards, and it called 9 of the other 25 selective. Where all the functionals agreed it was right for 19 of 38. On 24 further cases it got 11, as does that same guess. This tests the slabs, the energies and that rule together, and says nothing of any one energy's accuracy. The simpler comparisons of rates that are given here weren't tested themselves, and neither they nor the methods' agreement should be read as a forecast of whether or where a film grows. Each surface is one small, ideal patch, which is taken to stay as it is. A rate is that of the most reactive site that was found, however scarce, so a face with few such sites can seem as reactive as one with many. Steps, grain boundaries, dirt, later reactions, the precursor's decomposition in the gas and the growth of nuclei are left out, so a ratio of first steps' rates isn't a film's selectivity. This method's transition states missed our check against measurements: r²SCAN+rVV10 put 18 of 19, mostly of small molecules on silicon and metals, lower against the gas than experiments do, and was off by 0.38 eV on average (76% of their mean size, or 3.7 decades in a rate at 250 °C), and rev-vdW-DF2 by 0.30 eV (59%). A second check judged r²SCAN+rVV10's mean errors by pass marks that we fixed beforehand. Its measurements are mostly of small molecules, and its desorptions mostly of weakly bound ones, near 200 K. The 55 free-energy barriers to desorption from metals were 22% off, mostly too high, which passes, but is no better than guessing one value for all (rev-vdW-DF2 was 30% off, mostly too low, and misses). Without Au and Ag r²SCAN+rVV10's error is 32%, which would miss. The 31 on bare oxides and graphite were 18% off, which passes (rev-vdW-DF2 was 29% off, and misses). The 20 prefactors of desorption were 1.5 decades off, mostly too high, which only just passes, but is no better than guessing one value for all. The 16 free-energy barriers to a first reaction on metals were 26% off, mostly too low, which misses (rev-vdW-DF2 was 26% off, mostly too low, and misses). The 14 free-energy barriers to a layer's decomposition on metals were 51% off, mostly too high, which misses, and is no better than guessing one value for all (rev-vdW-DF2 was 50% off, and misses). The worst was four times too high, in a perfect layer that left its fragments no free site, and 3 more layers gave no value. The 10 chances that a precursor reacts at a collision were 4.2 decades off, too high in 8, which misses, and is no better than guessing one value for all (rev-vdW-DF2 was 4.0 decades off, too high in 8, and misses). About half of those references are our estimates from the dose that saturates a face, whereas the calculation is for its best site. The 12 chances that H₂ or CH₄ reacts at a collision with a metal were 1.6 decades off, too high in 12, which passes (rev-vdW-DF2 was 1.0 decades off, too high in 10, and passes). The 43 full layers' densities were 27% off, which misses. On metals the outcome was right for 42 of 43 molecules that react on heating, and 18 of 27 that leave whole, which misses. Another 5 of its slowest cases hadn't ended. No rate was checked for a precursor of Mo, Ru or Hf, on a native oxide, or for any precursor on a layer.", "definitions": "Energies are electronic ones, in eV, with no zero-point term. A binding energy, a top and a reaction energy count from the surface and the molecule apart, and are negative where they lie lower. A reaction's top is its highest saddle, or what stands in for one, and its products may lie higher still. Its barrier is that top above the whole molecule's bound state, as it's given. No barrier was searched between that state and the gas or a path's start, so the desorption barrier is taken as the binding's size. A reaction's values are those of the site where its path was followed, and its product may lie lower at another. A table of the fastest reaction's rates takes each method's own fastest at each temperature. But on a layer each reaction's way in from the gas was followed too, and gives the top where it's the harder step. A layer's loss counts from the intact layer, with any co-reactant apart. It's that of one of the better-held molecules, so a weaker one may go sooner, and the last ones later. A method that has no value for it is given r²SCAN+rVV10's in the fates. Those and the uptakes are a freshly dosed layer's, before any co-reactant. A star marks what is bound to the surface, and ·H a molecule or ligand that has taken up a hydrogen.", "rates": {"about": "Rates are by transition-state theory, from each named method's energies on r²SCAN+rVV10's structures, with a value for each temperature. The spread is the range of the methods' logarithms. rev-vdW-DF2 and optB88-vdW are close kin, so their agreement shows little. Gases are ideal, with their translation, rigid rotation, symmetry number and spin. Calculated vibrations are r²SCAN+rVV10's harmonic ones, of the whole molecule and of the surface's light atoms that it engages. A small imaginary one counts as real, and any under 50 cm⁻¹ is raised to that. Estimated vibrations come from a rule of ours, which turns a gas's rigid motions into soft vibrations and is fitted to calculated ones, so their prefactors are only typical ones. On 919 calculated states, most of them outside that fit, it misses the free energy's thermal part by 12% on average (about 13-fold in a rate at 280 °C), and by far more with bulky ligands, so it's shifted to match a like calculated state where there is one. For a bulky precursor that is bonded or reacting on an insulator's layer, that shift instead comes from fits of ours to how tightly its structure is held, made on about 4,000 calculated states. With each face left out in turn, they miss those states' thermal part by 5% on average (about threefold in a rate at 250 °C). They're less sure in the most crowded states, and at a top that is no saddle. On a conductor's layer the same fits are used, and are less sure, since they were made on insulators. They're corrected there by half of their mean miss on the clean face, for that precursor or else for others. Every site is taken to cover 0.2 nm², to match the calculated one, to ignore its neighbours and to trap each molecule that strikes it while it's empty. Desorption follows from that by detailed balance. “At once” marks a constant over kT/h, about 10¹³ s⁻¹, where this theory fails and no spread is given. A reaction's rate is how fast an unreacted site is converted for good, if that were its only reaction. A product can fall back until its by-product leaves, or until a further step uses it up, which is assumed to take a second. Only the time that a site spends unreacted is counted, so a rate can exceed that step's. A reaction with no barrier, whose product lies below the bound molecule, is taken straight from the gas, with no wait as that molecule, so its rate is an upper limit. A layer's group that leaves as a molecule counts as lost only once it's in the gas. An H atom that splits off an arriving molecule on a metal is assumed not to return. The rate includes the wait for a molecule, so it can't exceed the collisions, and methods that all reach that limit may still differ on the barrier. Tunnelling, other conformers and a weakly bound molecule's free gliding are left out, so the spread isn't the whole error. These are single steps on an ideal face, and not rates of growth.", "celsius": [150, 250, 350], "pressures_Pa": {"precursor": 10, "inhibitor": 100, "co-reactant": 100}}, "surfaces": {"Cu(111)": {"is": "bare Cu(111)", "work_function_eV": {"r²SCAN+rVV10": 4.93}}, "HfO₂": {"is": "amorphous HfO₂ with 6.7 OH per nm²", "note": "This is one patch of 1.2 nm² of one glass, whose sites differ from each other and from other patches'.", "slab's_band_edges_from_the_vacuum_eV": {"r²SCAN+rVV10": {"highest_filled": -5.69, "lowest_empty": -1.4}, "HSE06-D3(BJ)": {"highest_filled": -6.39, "lowest_empty": -1.07}}}}, "precursor_on_the_clean_surfaces": {"Cu(111)": {"cell": "0.88 nm², 64 atoms before the gas, 4×4 k-points and 510 eV", "whole_molecule": {"held_by": "2 bonds between its Hf and the face's Cu and 4 bonds between its Cl and the face's Cu", "shortest_distances_Å": {"its Hf to the face's Cu": 2.65, "its Cl to the face's Cu": 2.46}, "its_most_stretched_bond": "Hf–Cl, by 10%", "bader_charge_of_the_bound_molecule_e": -0.16, "binding_energy_eV": {"r²SCAN+rVV10": -1.17, "rev-vdW-DF2": -0.66, "optB88-vdW": -0.73, "spread": "0.51 eV (44%)"}, "vibrations": "calculated", "desorption": {"log10_prefactor_per_second_at_250_C": 17.7, "log10_rate_constant_per_second": {"r²SCAN+rVV10": [5.0, 7.5, 9.1], "rev-vdW-DF2": [11.0, 12.3, "at once"], "optB88-vdW": [10.2, 11.7, 12.6], "spread": [6.0, 4.8, null]}}}, "fastest_reaction_by_r²SCAN+rVV10_at_250_C": {"equation": "HfCpCl₃ → Hf(C₅H₅)Cl₂* + Cl*", "doubts": ["Some of these results are doubtful; see the notes after them."], "sort": "scission of its Hf–Cl bond", "lengths_at_its_top_Å": {"Hf–Cl, parting": 2.96}, "bader_charge_of_the_gas's_atoms_at_its_end_e": -0.2, "reaction_energy_eV": {"r²SCAN+rVV10": -1.33, "rev-vdW-DF2": -0.76, "optB88-vdW": -0.83, "spread": "0.57 eV (43%)"}, "vibrations": "calculated", "log10_prefactor_per_second_at_250_C": 12.6, "notes_on_the_results": {"doubts": ["By r²SCAN+rVV10 at 250 °C its product mostly falls back, so its rate rests on the assumed further step, and would be higher if that is quicker, as when its parts move apart on the metal or one of them desorbs."]}}, "other_reactions": [{"equation": "HfCpCl₃ → HfCl₃* + C₅H₅*", "r²SCAN+rVV10": {"reaction_energy_eV": -1.06}, "notes_on_the_results": {"doubts": ["At 250 °C its product mostly falls back."]}}]}, "HfO₂": {"cell": "1.19 nm², 105 atoms before the gas, 1×1 k-points and 540 eV", "whole_molecule": {"held_by": "2 bonds between its Hf and the face's O, 1 bond between its Cl and the face's Hf and 2 hydrogen bonds between its Cl and the face's H", "shortest_distances_Å": {"its Hf to the face's O": 2.17, "its Cl to the face's Hf": 2.77, "its Cl to the face's H": 2.26}, "its_most_stretched_bond": "Hf–Cl, by 9%", "bader_charge_of_the_bound_molecule_e": -0.1, "binding_energy_eV": {"r²SCAN+rVV10": -2.4, "rev-vdW-DF2": -1.95, "optB88-vdW": -2.2, "HSE06-D3(BJ)": -2.55, "ωB97M-V": -2.57, "spread": "0.62 eV (26%)"}, "vibrations": "calculated", "desorption": {"log10_prefactor_per_second_at_250_C": 19.2, "log10_rate_constant_per_second": {"r²SCAN+rVV10": [-7.9, -2.7, 0.8], "rev-vdW-DF2": [-2.5, 1.7, 4.5], "optB88-vdW": [-5.5, -0.7, 2.4], "HSE06-D3(BJ)": [-9.7, -4.1, -0.4], "ωB97M-V": [-9.8, -4.3, -0.5], "spread": [7.3, 6.0, 5.0]}}}, "fastest_reaction_by_r²SCAN+rVV10_at_250_C": {"equation": "O–H* + HfCpCl₃ → O–HfCl₃* + CpH", "sort": "exchange of its C₅H₅ with the face's O–H", "lengths_at_its_top_Å": {"O–H, parting": 1.35, "H–C, forming": 1.31, "Hf–O, forming": 1.98}, "reaction_energy_with_the_by_product_in_the_gas_eV": {"r²SCAN+rVV10": -1.42, "rev-vdW-DF2": -1.22, "optB88-vdW": -1.41, "HSE06-D3(BJ)": -1.55, "ωB97M-V": -1.45, "spread": "0.33 eV (23%)"}, "desorption_barrier_of_the_by_product_eV": {"r²SCAN+rVV10": 0.31, "rev-vdW-DF2": 0.17, "optB88-vdW": 0.3, "HSE06-D3(BJ)": 0.27, "ωB97M-V": 0.35, "spread": "0.18 eV (58%)"}, "vibrations": "calculated", "log10_prefactor_per_second_at_250_C": 13.4}, "other_reactions": [{"equation": "HfCpCl₃ → Hf(C₅H₅)Cl₂* + Cl*", "r²SCAN+rVV10": {"reaction_energy_eV": -2.12}, "notes_on_the_results": {"doubts": ["At 250 °C its product mostly falls back."]}}, {"equation": "O–H* + HfCpCl₃ → O–Hf(C₅H₅)Cl₂* + HCl", "doubts": ["Some of these results are doubtful; see the notes after them."], "r²SCAN+rVV10": {"reaction_energy_with_the_by_product_in_the_gas_eV": -1.07}, "notes_on_the_results": {"doubts": ["Its top is a constrained structure, and no saddle."]}}]}}, "inhibitor_on_the_clean_surfaces": {"Cu(111)": {"cell": "0.88 nm², 64 atoms before the gas, 4×4 k-points and 540 eV", "whole_molecule": {"held_by": "1 bond between its O and the face's Cu", "shortest_distances_Å": {"its O to the face's Cu": 2.08}, "bader_charge_of_the_bound_molecule_e": -0.03, "binding_energy_eV": {"r²SCAN+rVV10": -0.67, "rev-vdW-DF2": -0.47, "optB88-vdW": -0.52, "spread": "0.20 eV (30%)"}, "vibrations": "calculated", "desorption": {"log10_prefactor_per_second_at_250_C": 16.1, "log10_rate_constant_per_second": {"r²SCAN+rVV10": [9.0, 10.4, 11.3], "rev-vdW-DF2": [11.4, 12.3, 12.9], "optB88-vdW": [10.8, 11.8, 12.5], "spread": [2.4, 1.9, 1.6]}}}, "fastest_reaction_by_r²SCAN+rVV10_at_250_C": {"equation": "AcOH → OAc* + H*, by O–H scission", "doubts": ["Some of these results are doubtful; see the notes after them."], "sort": "scission of its O–H bond", "lengths_at_its_top_Å": {"O–H, parting": 1.51}, "bader_charge_of_the_gas's_atoms_at_its_end_e": -0.95, "reaction_energy_eV": {"r²SCAN+rVV10": -1.16, "rev-vdW-DF2": -0.72, "optB88-vdW": -0.79, "spread": "0.44 eV (38%)"}, "vibrations": "calculated", "log10_prefactor_per_second_at_250_C": 13.1, "notes_on_the_results": {"doubts": ["By r²SCAN+rVV10 at 250 °C its H could return within a second, so its rate holds only if that H is carried off."]}}, "other_reactions": [{"equation": "AcOH → C₂H₃O₂* + H*, by C–H scission", "r²SCAN+rVV10": {"reaction_energy_eV": -0.23}}]}, "HfO₂": {"cell": "1.19 nm², 105 atoms before the gas, 1×1 k-points and 540 eV", "whole_molecule": {"held_by": "1 bond between its O and the face's Hf and 1 hydrogen bond between its H and the face's O", "shortest_distances_Å": {"its O to the face's Hf": 2.34, "its H to the face's O": 1.51}, "its_most_stretched_bond": "O–H, by 7%", "bader_charge_of_the_bound_molecule_e": -0.03, "binding_energy_eV": {"r²SCAN+rVV10": -1.33, "rev-vdW-DF2": -1.14, "optB88-vdW": -1.29, "HSE06-D3(BJ)": -1.31, "ωB97M-V": -1.31, "spread": "0.19 eV (14%)"}, "vibrations": "calculated", "desorption": {"log10_prefactor_per_second_at_250_C": 17.5, "log10_rate_constant_per_second": {"r²SCAN+rVV10": [2.5, 7.3], "rev-vdW-DF2": [4.8, 7.2, 8.9], "optB88-vdW": [3.0, 5.8, 7.7], "HSE06-D3(BJ)": [2.8, 5.6, 7.5], "ωB97M-V": [2.7, 5.6, 7.5]}}}, "fastest_reaction_by_r²SCAN+rVV10_at_250_C": {"equation": "OH* + AcOH → OAc* + H₂O", "sort": "condensation of its O–H with the face's O–H group", "lengths_at_its_top_Å": {"O–H, parting": 1.2, "H–O, forming": 1.23, "Hf–O, forming": 2.49}, "reaction_energy_with_the_by_product_in_the_gas_eV": {"r²SCAN+rVV10": -0.66, "rev-vdW-DF2": -0.55, "optB88-vdW": -0.63, "HSE06-D3(BJ)": -0.63, "ωB97M-V": -0.67, "spread": "0.12 eV (18%)"}, "desorption_barrier_of_the_by_product_eV": {"r²SCAN+rVV10": 0.53, "rev-vdW-DF2": 0.41, "optB88-vdW": 0.46, "HSE06-D3(BJ)": 0.51, "ωB97M-V": 0.46, "spread": "0.12 eV (23%)"}, "vibrations": "calculated and estimated", "log10_prefactor_per_second_at_250_C": 13.1}, "other_reactions": [{"equation": "AcOH → OAc* + H*, by O–H scission", "r²SCAN+rVV10": {"reaction_energy_eV": -1.57}, "notes_on_the_results": {"doubts": ["No barrier was found.", "At 250 °C its product mostly falls back."]}}]}}, "inhibitor_layers": {"Cu(111)": {"form": "a layer of C₂H₃O₂ from AcOH, held by O–Cu bonds (AcOH → C₂H₃O₂* + ½ H₂)", "molecules_in_the_cell": 10, "molecules_per_nm2": 6.7, "height_Å": 4.5, "bonds_to_the_face": {"O–Cu": {"for_each_molecule": 2.2, "mean_Å": 2.01}}, "share_of_the_face_hidden_from_above": 0.97, "widest_opening_from_above_Å": 0.6, "widest_opening_with_one_missing_Å": 2.1, "energy_of_adding_the_first_eV": {"r²SCAN+rVV10": -0.81, "rev-vdW-DF2": -0.52, "optB88-vdW": -0.62, "spread": "0.29 eV (36%)"}, "loss_by_heat": {"equation": "C₂H₃O₂* → C₂H₃O* + O*", "doubts": ["An acid's layer on a metal may also decompose by C–H scission, which wasn't searched, and so may go far sooner than this.", "Some of these results are doubtful; see the notes after them."], "reaction_energy_eV": {"r²SCAN+rVV10": 2.23, "rev-vdW-DF2": 2.28, "optB88-vdW": 2.32, "spread": "0.09 eV (4%)"}, "vibrations": "calculated and estimated", "log10_rate_of_crossing_its_top_per_molecule_per_second": {"r²SCAN+rVV10": [-14.0, -8.8, -5.3], "rev-vdW-DF2": [-14.0, -8.8, -5.3], "optB88-vdW": [-14.5, -9.2, -5.6], "spread": [0.5, 0.4, 0.3]}, "notes_on_the_results": {"doubts": ["By r²SCAN+rVV10 at 250 °C its product mostly falls back, so its rate of crossing is an upper limit on its decomposing by this path.", "In C₂H₃O₂* → C₂H₃O* + O* nothing was followed to the gas. Its products lie where the path ended, which may be far above their lowest places. So the molecule may decompose nearly as fast as it crosses that top.", "At the top of C₂H₃O₂* → CH₃* + CO₂ one of the face's Cu atoms is pulled 3.0 Å out of it. The top's energy includes that, so it isn't the reaction's on a flat face."]}}, "loss_by_H₂O": {"equation": "C₂H₃O₂* + H₂O → AcOH + OH*", "doubts": ["Some of these results are doubtful; see the notes after them."], "reaction_energy_with_the_by_product_in_the_gas_eV": {"r²SCAN+rVV10": 0.68, "rev-vdW-DF2": 0.58, "optB88-vdW": 0.72, "spread": "0.14 eV (21%)"}, "vibrations": "calculated", "log10_rate_per_molecule_per_second": {"r²SCAN+rVV10": [-0.4, 0.9, 1.3], "rev-vdW-DF2": [-1.0, -0.6, -0.3], "optB88-vdW": [-1.1, -0.4, -0.1], "spread": [0.7, 1.5, 1.6]}, "notes_on_the_results": {"doubts": ["This is of H₂O's binding. The face has rearranged under the bound molecule, in that 2 of its Cu–O bonds parted. The binding includes that, and no barrier to it was searched for."]}}}, "HfO₂": {"height_Å": 2.2, "bonds_to_the_face": {"C–Hf": {"for_each_molecule": 0.2, "mean_Å": 2.74}, "O–Hf": {"for_each_molecule": 2.4, "mean_Å": 2.26}}, "share_of_the_face_hidden_from_above": 0.95, "widest_opening_with_one_missing_Å": 1.4, "energy_of_adding_the_first_eV": {"r²SCAN+rVV10": -0.66, "rev-vdW-DF2": -0.55, "optB88-vdW": -0.63, "HSE06-D3(BJ)": -0.63, "ωB97M-V": -0.67, "spread": "0.12 eV (18%)"}, "loss_by_H₂O": {"equation": "C₂H₃O₂* + H₂O → AcOH + OH*", "doubts": ["Where a top has no imaginary vibration, its softest one is taken as the reaction's.", "Some of these results are doubtful; see the notes after them."], "reaction_energy_with_the_by_product_in_the_gas_eV": {"r²SCAN+rVV10": 0.88, "rev-vdW-DF2": 0.72, "optB88-vdW": 0.86, "ωB97M-V": 0.97}, "vibrations": "calculated", "log10_rate_per_molecule_per_second": {"r²SCAN+rVV10": [-5.6, -4.2, -3.2], "rev-vdW-DF2": [-6.4, -4.9, -3.8], "optB88-vdW": [-5.7, -4.3, -3.3], "HSE06-D3(BJ)": [-6.5, -5.0, -3.9], "ωB97M-V": [-6.0, -4.5, -3.5], "spread": [0.9, 0.7]}, "notes_on_the_results": {"doubts": ["Another proposed path, which might be lower, came to nothing in DFT.", "Its top has no imaginary vibration among the atoms that were moved, so it's very flat, or needs more of the face to move.", "The layer is crowded, in that its weakest molecule gains 0.8 eV less than a lone one in r²SCAN+rVV10. Any one molecule's loss can relieve that, so a fast loss may only thin the layer."]}}, "notes_on_the_results": {"doubts": ["At 200 °C, with the inhibitor at 100 Pa and what it gives off at 0.1 Pa, this layer's free energy is about 0.3 eV a cell above that of a layer of 7 molecules, by r²SCAN+rVV10 and a lone molecule's thermal terms. So it would fill only with more of the inhibitor, or less of that gas."]}}}, "precursor_on_a_full_layer": {"Cu(111)": {"cell": "1.48 nm², with 178 atoms in the slab and its layer, 2×2 k-points and a cutoff of 540 eV", "not_searched": ["The products of scission of its Hf–C₅H₅ bond didn't keep their bonds as DFT relaxed them."], "whole_molecule": {"held_by": "no bond or hydrogen bond, going by distances", "shortest_distances_Å": {"its Cl to an inhibitor's H": 2.97}, "height_of_its_Hf_above_the_undisturbed_layer's_highest_heavy_atom_Å": 3.9, "bader_charge_of_the_bound_molecule_e": 0.01, "binding_energy_eV": {"r²SCAN+rVV10": -0.43, "rev-vdW-DF2": -0.37, "optB88-vdW": -0.55, "spread": "0.18 eV (42%)"}, "vibrations": "estimated", "desorption": {"log10_rate_constant_per_second": {"r²SCAN+rVV10": ["at once", "at once", "at once"], "rev-vdW-DF2": ["at once", "at once", "at once"], "optB88-vdW": [12.5, "at once", "at once"]}}}, "fastest_reaction_by_r²SCAN+rVV10_at_250_C": {"equation": "[C₂H₃O₂]* + HfCpCl₃ → Cl* + [C₂H₃O₂]Hf(C₅H₅)Cl₂*, where the inhibitor's group is in square brackets", "doubts": ["Some of these results are doubtful; see the notes after them."], "sort": "an attack at the O that anchors the inhibitor, with a ligand going to the face's Cu", "lengths_at_its_top_Å": {"Hf–Cl, parting": 3.05, "Hf–O, forming": 2.12}, "reaction_energy_eV": {"r²SCAN+rVV10": -1.06, "rev-vdW-DF2": -0.65, "optB88-vdW": -0.88, "spread": "0.41 eV (39%)"}, "vibrations": "estimated", "log10_prefactor_per_second_at_250_C": 11.4, "notes_on_the_results": {"doubts": ["By r²SCAN+rVV10 at 250 °C its product mostly falls back, so its rate rests on the assumed further step, and would be higher if that is quicker."]}}, "other_reactions": [{"equation": "HfCpCl₃ → Hf(C₅H₅)Cl₂* + Cl*", "doubts": ["Some of these results are doubtful; see the notes after them."], "r²SCAN+rVV10": {"reaction_energy_eV": -0.94}, "notes_on_the_results": {"doubts": ["Its saddle wasn't followed down to the reactants and the products.", "The search moved inhibitors by up to 2.9 Å across the face, and the energies include that. No barrier to those moves was calculated, so the layer may block more than this shows."]}}]}, "HfO₂": {"cell": "1.19 nm², with 145 atoms in the slab and its layer, 1×1 k-points and a cutoff of 540 eV", "whole_molecule": {"held_by": "bonding of its Hf to an inhibitor's O", "shortest_distances_Å": {"its Hf to an inhibitor's O": 2.17}, "height_of_its_Hf_above_the_undisturbed_layer's_highest_heavy_atom_Å": 1.3, "bader_charge_of_the_bound_molecule_e": -0.06, "binding_energy_eV": {"r²SCAN+rVV10": -1.13, "rev-vdW-DF2": -0.96, "optB88-vdW": -1.18, "HSE06-D3(BJ)": -1.23, "ωB97M-V": -1.26, "spread": "0.30 eV (27%)"}, "vibrations": "estimated", "desorption": {"log10_prefactor_per_second_at_250_C": 18.4, "log10_rate_constant_per_second": {"r²SCAN+rVV10": [6.2, 8.5, 10.1], "rev-vdW-DF2": [8.2, 10.2, 11.5], "optB88-vdW": [5.6, 8.1, 9.7], "HSE06-D3(BJ)": [5.0, 7.6, 9.3], "ωB97M-V": [4.7, 7.4, 9.1], "spread": [3.5, 2.8, 2.4]}}}, "reactions": "The layer leaves no site for exchange of its C₅H₅ with the face's O–H. The layer leaves no site for exchange of its Cl with the face's O–H. The clean face's reaction HfCpCl₃ → Hf(C₅H₅)Cl₂* + Cl* wasn't searched here. The products of an attack at the O that anchors the inhibitor, with a ligand going to the face's Hf didn't keep their bonds as DFT relaxed them."}}, "precursor_on_a_layer_with_one_molecule_missing": {"Cu(111)": {"cell": "1.48 nm², with 171 atoms in the slab and its layer, 2×2 k-points and a cutoff of 540 eV", "not_searched": ["The products of scission of its Hf–C₅H₅ bond didn't keep their bonds as DFT relaxed them.", "The products of an attack at the O that anchors the inhibitor, with a ligand going to the face's Cu didn't keep their bonds as DFT relaxed them."], "whole_molecule": {"held_by": "no bond or hydrogen bond, going by distances", "shortest_distances_Å": {"its H to an inhibitor's H": 2.25}, "height_of_its_Hf_above_the_undisturbed_layer's_highest_heavy_atom_Å": 2.5, "bader_charge_of_the_bound_molecule_e": 0.01, "binding_energy_eV": {"r²SCAN+rVV10": -0.5, "rev-vdW-DF2": -0.39, "optB88-vdW": -0.63, "spread": "0.24 eV (48%)"}, "vibrations": "estimated", "desorption": {"log10_rate_constant_per_second": {"r²SCAN+rVV10": ["at once", "at once", "at once"], "rev-vdW-DF2": ["at once", "at once", "at once"], "optB88-vdW": [11.6, 12.8, "at once"]}}}}, "HfO₂": {"cell": "1.19 nm², with 140 atoms in the slab and its layer, 1×1 k-points and a cutoff of 540 eV", "doubts": ["Some of these results are doubtful; see the notes after them."], "not_searched": ["The clean face's reaction HfCpCl₃ → Hf(C₅H₅)Cl₂* + Cl* wasn't searched here."], "whole_molecule": {"held_by": "bonding of its Hf to an inhibitor's O", "shortest_distances_Å": {"its Hf to an inhibitor's O": 2.09}, "height_of_its_Hf_above_the_undisturbed_layer's_highest_heavy_atom_Å": 1.7, "bader_charge_of_the_bound_molecule_e": -0.09, "binding_energy_eV": {"r²SCAN+rVV10": -1.14, "rev-vdW-DF2": -0.95, "optB88-vdW": -1.22, "HSE06-D3(BJ)": -1.27, "ωB97M-V": -1.3, "spread": "0.35 eV (31%)"}, "vibrations": "estimated", "desorption": {"log10_prefactor_per_second_at_250_C": 18.4, "log10_rate_constant_per_second": {"r²SCAN+rVV10": [6.2, 8.6, 10.2], "rev-vdW-DF2": [8.5, 10.4, 11.7], "optB88-vdW": [5.3, 7.8, 9.5], "HSE06-D3(BJ)": [4.6, 7.3, 9.1], "ωB97M-V": [4.4, 7.1, 8.9], "spread": [4.1, 3.3, 2.8]}}}, "fastest_reaction_by_r²SCAN+rVV10_at_250_C": {"equation": "O–H* + HfCpCl₃ → O–HfCl₃* + CpH", "doubts": ["Some of these results are doubtful; see the notes after them."], "sort": "exchange of its C₅H₅ with the face's O–H", "lengths_at_its_top_Å": {"O–H, parting": 1.21, "H–C, forming": 1.45, "Hf–O, forming": 2.03}, "vibrations": "calculated and estimated", "log10_prefactor_per_second_at_250_C": 12.8, "notes_on_the_results": {"doubts": ["Its saddle wasn't followed down to the reactants and the products.", "Its product is a lower form that another search met, perhaps at another place, and no path to that form was searched.", "The search drew one of the face's own O atoms 2.6 Å up, and the energies include that. No barrier to that was calculated.", "The search drew one of the face's own O atoms 2.6 Å up in the products, and the energies include that. No barrier to that was calculated.", "Other bonds changed too, or an inhibitor was pushed up, and the energies include that."]}}, "other_reactions": [{"equation": "[C₂H₃O₂]* + HfCpCl₃ → Cl* + [C₂H₃O₂]Hf(C₅H₅)Cl₂*, where the inhibitor's group is in square brackets", "doubts": ["Some of these results are doubtful; see the notes after them."], "notes_on_the_results": {"doubts": ["At 250 °C its product mostly falls back.", "Its saddle wasn't followed down to the reactants and the products.", "Other bonds changed too, or an inhibitor was pushed up, and the energies include that."]}}], "notes_on_the_results": {"doubts": ["Other bonds changed too, or an inhibitor was pushed up, and the energies include that."]}}}, "comparison": {"about": "These are calculated steps on ideal slabs, and no forecast of whether or where a film grows, even where the methods agree. A rule that we built on such steps called 22 of 50 published cases of selective deposition rightly (44%), where always saying “no selectivity” gets 25. What follows comes from the same states as the rates above. The precursor's uptake is how often an empty site gains it for at least a second. Where the bound molecule stays that long, every collision is assumed to count, less any that a calculated saddle before that state turns back. Otherwise it's the collisions times the chance of its likeliest reaction that leaves its central atom there. It has a range where a product can fall back or carry that atom off, or where the whole molecule, if it ignored its neighbours, would fill most sites but leaves within a second, as the further step that uses that state up takes a second or no time. Where r²SCAN+rVV10 has a by-product leave within that second, its calculated exit is the further step, and gives no range. By our own criterion the inhibitor stays where a lone molecule takes the layer's form within 100 s at 100 Pa, and then can't return to the gas within a second. A form that loses an H to a metal, or an acidic one to a bare metallic nitride's N or a metal's adsorbed O (whose hop to the metal is assumed), stays instead unless it's over 0.2 eV uphill in free energy, with that H adsorbed or gone as H₂ at 0.1 Pa, and always where we lack the H's energy. The layer is then taken to be complete, unless heat removes one of its molecules, or takes one over the top of a scission on a metal (other than a β hydrogen's), within a second, which may only thin it, and the precursor then has no rate. Nor has it where a form that wouldn't last crosses such a top, or loses one of two fragments other than H, sooner than it returns to the gas. Otherwise, where no form stays the surface is taken to be clean, though a few molecules may still break there, and where only another form does, whose layer wasn't calculated, the precursor has no rate. A layer is full by our own cut-off on what a further molecule gains, and a missing molecule's site is as it was before the inhibitor came. Further bonds, cross-links and reactions of a molecule's leftover ligands are left out, and only a few sorts of loss were searched. A form that has given off a by-product is assumed not to return, though on a hydroxylated oxide it might, by taking a neighbouring OH's proton.", "the_inhibitor's_fate": {"Cu(111)": {"note": "These leave out a possible way of decomposing, which wasn't searched.", "r²SCAN+rVV10": ["stays", "stays", "stays"], "rev-vdW-DF2": ["stays", "stays", "stays but may not fill its layer"], "optB88-vdW": ["stays", "stays", "stays"]}, "HfO₂": {"note": "These leave out its decomposition, which has no calculated rate.", "r²SCAN+rVV10": ["stays but may not fill its layer", "stays but may not fill its layer", "stays but may not fill its layer"], "rev-vdW-DF2": ["stays but may not fill its layer", "stays but may not fill its layer", "stays but may not fill its layer"], "optB88-vdW": ["stays", "stays", "stays"], "HSE06-D3(BJ)": ["stays but may not fill its layer", "stays but may not fill its layer", "stays but may not fill its layer"], "ωB97M-V": ["stays but may not fill its layer", "stays but may not fill its layer", "stays"]}}, "log10_of_the_precursor's_uptake_on_Cu(111)_over_that_on_HfO₂": {"without the inhibitor": {"r²SCAN+rVV10": ["-2.9 to 0.0", "-5.7 to 0.0", "-7.6 to 0.0"], "rev-vdW-DF2": ["-9.6 to -0.1", "-11.2 to -0.6", "-12.2 to -1.3"], "optB88-vdW": ["-8.9 to 0.0", "-10.6 to -0.3", "-11.7 to -0.8"], "spread": [6.7, 5.5, 4.6]}}, "at_250_C": {"the inhibitor": "By r²SCAN+rVV10, on Cu(111) the inhibitor stays, and on HfO₂ it stays but may not fill its layer. On Cu(111) the layer's form lasts only if the H that it loses is carried off. On Cu(111) H₂O removes a better-held molecule of the layer in about 10^-1 s (C₂H₃O₂* + H₂O → AcOH + OH*, +0.7 eV). What that leaves can differ from the calculated gap. On Cu(111) the layer may decompose far sooner than calculated, by a scission that wasn't searched. On HfO₂ the full layer's free energy is about 0.3 eV a cell above that of 7 of its 8 molecules, with its by-product at 0.1 Pa, so it may not fill. On HfO₂ no rate is given for the layer's loss by heat. The film's own surface is like HfO₂, so in this model further doses of the inhibitor would fare on the film as they do there.", "without the inhibitor": "By r²SCAN+rVV10, on Cu(111) the precursor is taken up by reacting (HfCpCl₃ → Hf(C₅H₅)Cl₂* + Cl*), at about 10^-2 s⁻¹, or at about 10^4 s⁻¹ if that product, which can fall back, is used up at once. On HfO₂ the precursor binds by 2.4 eV and stays, and is assumed to be taken up at every collision, which is an upper limit, as any barrier on its way in is left out. Its calculated uptake is left undecided between the two by all 3 methods."}}, "run_times": {"about": "Measured hours of all the calculations that this pair draws on, most of which other records share. A card is a GPU.", "programs": ["dft", "dft", "PET-MAD-S 1.6.0", "dft-python", "simple-dftd3 1.7"], "r²SCAN+rVV10": {"core_hours": 1633.1}, "rev-vdW-DF2": {"core_hours": 234.9}, "optB88-vdW": {"core_hours": 233.42}, "HSE06-D3(BJ)": {"core_hours": 111.84, "card_hours": 0.2}, "ωB97M-V": {"core_hours": 322.26, "card_hours": 0.41}, "searches, and other runs": {"core_hours": 1193.31, "card_hours": 0.39}}}